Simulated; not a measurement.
{"formula": "Cu3Mo2O9", "space_group": "Pnma", "property": "orbital make-up of the electronic states", "method": {"name": "r²SCAN+U (U = 3 eV on Cu and 2.7 eV on Mo), with Löwdin's projections of the states", "program": "our DFT code", "known_error": "In our tests on eleven compounds of Cr to Ni, VASP's U, which acts on other orbitals than our DFT code's, gave the d states 1 to 9 points more of the valence edge, in one made the lowest empty state another band's, and moved the d states' centre up by up to 0.4 eV and the anion's p down by up to 0.6 in the five where those were compared, while another choice of orbitals often changes a share by 10 to 60% of itself."}, "notes": ["Our DFT code projects the states on free atoms' orbitals, made orthogonal by Löwdin's method, and our own script averages over energy, so counts and shares are approximate.", "A shell's centre is the mean energy of the middle 80% of its filled states, over all its element's atoms, and its marks are the means around their 10% and 90% points. Its count includes its share of the bonds, so a formally empty shell has one too.", "What a shell has below the lowest energy that is counted, as in the 2s bands of N, O and F, is left out, so its count can be short.", "Energies are from the valence-band top, and states are counted down to −12 eV. A shell may have gaps between its marks, so its centre is a mean and needn't be a level. Weight in a distant band can pull a mark far out, and the centre too.", "The U lowers the filled states of the shell that it acts on and raises the empty ones, so these figures depend on its size.", "The shares of the highest filled and the lowest empty state are means over any states that are degenerate with them. Those within 0.3 eV can differ, since a flatter band nearby can outweigh that state.", "The rest of the states lies in shells that aren't named, such as most elements' outer s, or in no orbital, as between the atoms. Most metals' empty p shells aren't projected on, so their neighbours' counts and shares take in part of that weight.", "The remaining notes are on the crystal's structure and ground state.", "In our tests on ten oxides and oxychlorides of divalent Cu, the gap in r²SCAN with a U missed measured ones by 0.4 eV on average, and was from 1.0 too narrow to 0.4 too wide.", "r²SCAN+U can choose the wrong magnetic order, or give one to a crystal that really has none."], "caution": "The crystal's structure or ground state is in some doubt; see the notes after the results.", "structure": {"cell": {"a": 7.74, "b": 6.869, "c": 14.609}, "sites": [["Cu", "4a", 0, 0, 0], ["Cu", "4c", 0.1582, 0.25, 0.1366], ["Cu", "4c", 0.2992, 0.25, 0.9342], ["Mo", "4c", 0.1434, 0.25, 0.3834], ["Mo", "4c", 0.2457, 0.25, 0.6616], ["O", "4c", 0.0406, 0.25, 0.6078], ["O", "4c", 0.0911, 0.25, 0.0095], ["O", "4c", 0.1857, 0.25, 0.2653], ["O", "4c", 0.2158, 0.25, 0.778], ["O", "4c", 0.4226, 0.25, 0.0972], ["O", "8d", 0.1315, 0.5384, 0.1278], ["O", "8d", 0.2365, 0.037, 0.4334]], "relaxed_in": "r²SCAN+U (U = 3 eV on Cu and 2.7 eV on Mo)", "starting_structure": "a measured one from the Crystallography Open Database"}, "values": {"filled_shells": {"Cu 3d": {"electrons_per_atom": 9.1, "centre_eV": -3.09, "lower_mark_eV": -5.4, "upper_mark_eV": -1.0}, "Mo 4d": {"electrons_per_atom": 3.4, "centre_eV": -4.15, "lower_mark_eV": -5.5, "upper_mark_eV": -2.2}, "O 2p": {"electrons_per_atom": 4.9, "centre_eV": -2.72, "lower_mark_eV": -5.3, "upper_mark_eV": -0.7}}, "shares_within_0.3_eV_of_the_valence_band_top_percent": {"O 2p": 64, "Cu 3d": 30, "Mo 4d": 2, "the rest": 4}, "shares_within_0.3_eV_of_the_conduction_band_bottom_percent": {"Cu 3d": 65, "O 2p": 20, "Mo 4d": 8, "the rest": 7}, "shares_of_the_highest_filled_state_percent": {"O 2p": 64, "Cu 3d": 30, "Mo 4d": 1, "the rest": 5}, "shares_of_the_lowest_empty_state_percent": {"Cu 3d": 64, "O 2p": 19, "Mo 4d": 10, "the rest": 7}}, "ground_state": {"method": "r²SCAN+U", "program": "our DFT code", "energy_above_hull_meV_per_atom": 9, "magnetic_order": "antiferromagnetic"}, "notes_on_the_results": {"notes": ["The remaining notes are on the crystal's structure and ground state.", "The electrons with a U may settle in several states, and this is the lowest that a search found in this cell."]}, "run_times": {"this_property": ["Our DFT code, r²SCAN+U single point with density of states (56 atoms, 48 k-points, 224-point k-mesh for the density of states, spin-polarised): 22 min on 16 vCPUs (AMD EPYC)."]}}